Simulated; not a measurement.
{"formula": "Ba6Rh2AsI3", "space_group": "C2/m", "property": "orbital make-up of the electronic states", "method": {"name": "r²SCAN+rVV10, with Löwdin's projections of the states", "program": "our DFT code", "known_error": "In our tests on 61 crystals, our DFT code and VASP agreed within 0.05 eV on a centre and 1 point on a share nine times in ten, but another choice of orbitals often changes a share by 10 to 60% of itself, and typically moves a centre by 0.1 eV, or by 0.3 for an early metal's d and 0.7 for a metal's p."}, "notes": ["Our DFT code projects the states on free atoms' orbitals, made orthogonal by Löwdin's method, and our own script averages over energy, so counts and shares are approximate.", "A shell's centre is the mean energy of the middle 80% of its filled states, over all its element's atoms, and its marks are the means around their 10% and 90% points. Its count includes its share of the bonds, so a formally empty shell has one too.", "Energies are from the valence-band top, and states are counted down to −12 eV, or −17 for Ba 5p, As 4s, As 4p and I 5p. A shell may have gaps between its marks, so its centre is a mean and needn't be a level. Weight in a distant band can pull a mark far out, and the centre too.", "The shares of the highest filled and the lowest empty state are means over any states that are degenerate with them. Those within 0.3 eV can differ, since a flatter band nearby can outweigh that state.", "The empty d shell of Ba is projected on for the shares, and not for the counts.", "The d shell of Ba is wide enough to take in part of the neighbours' states, so its weight in the filled states can be too high.", "These states are calculated without spin–orbit coupling, which would split Ba 5p and I 5p.", "The remaining notes are on the crystal's structure and ground state.", "In our tests on compounds of Rh, Ir, Pd, Pt or Au with oxygen or a halogen, the gap in r²SCAN+rVV10 was typically 30 to 50% narrower than HSE06's, which may itself be too wide."], "caution": "Some of these results are doubtful; see the notes after them.", "values": {"filled_shells": {"Ba 5p": {"electrons_per_atom": 6.0, "centre_eV": -13.03, "lower_mark_eV": -13.4, "upper_mark_eV": -12.8}, "Rh 4d": {"electrons_per_atom": 9.2, "centre_eV": -0.63, "lower_mark_eV": -1.0, "upper_mark_eV": -0.4}, "As 4s": {"electrons_per_atom": 1.8, "centre_eV": -8.61, "lower_mark_eV": -10.2, "upper_mark_eV": -8.6}, "As 4p": {"electrons_per_atom": 4.9, "centre_eV": -0.71, "lower_mark_eV": -1.6, "upper_mark_eV": -0.4}, "I 5p": {"electrons_per_atom": 5.7, "centre_eV": -3.62, "lower_mark_eV": -4.1, "upper_mark_eV": -3.1}}, "shares_within_0.3_eV_of_the_valence_band_top_percent": {"Ba 5d": 41, "As 4p": 6, "Rh 4d": 5, "I 5p": 2, "the rest": 46}, "shares_within_0.3_eV_of_the_conduction_band_bottom_percent": {"Ba 5d": 71, "As 4p": 5, "I 5p": 2, "Rh 4d": 1, "the rest": 21}, "shares_of_the_highest_filled_state_percent": {"Ba 5d": 55, "I 5p": 1, "the rest": 43}, "shares_of_the_lowest_empty_state_percent": {"Ba 5d": 65, "As 4p": 16, "the rest": 18}}, "structure": {"cell": {"a": 8.019, "b": 13.888, "c": 8.698, "beta": 107.92}, "sites": [["Ba", "4i", 0.2796, 0, 0.804], ["Ba", "8j", 0.2381, 0.1725, 0.1973], ["Rh", "4g", 0, 0.333, 0], ["As", "2a", 0, 0, 0], ["I", "2d", 0, 0.5, 0.5], ["I", "4h", 0, 0.1636, 0.5]], "relaxed_in": "r²SCAN+rVV10", "starting_structure": "a calculated one from the Alexandria database"}, "ground_state": {"method": "r²SCAN+rVV10", "program": "our DFT code", "energy_above_hull_meV_per_atom": 0, "magnetic_order": "none"}, "notes_on_the_results": {"notes": ["The highest energy at which Ba 5p holds most of the states is −12.53 eV, and the next band begins 3.85 eV above that.", "The rest of the states lies in shells that aren't named, such as most elements' outer s, or in no orbital, as between the atoms. At the valence-band top it is so large that the named shells are a poor description. Most metals' empty p shells aren't projected on, so their neighbours' counts and shares take in part of that weight."]}, "run_times": {"this_property": ["Our DFT code, r²SCAN+rVV10 single point with density of states, 2 runs (12 atoms, 48 k-points, 567-point k-mesh for the density of states): 63 to 68 s each on 16 vCPUs (Intel Xeon).", "Of these, the runs added for the analysis of the shells (methods run: r²SCAN+rVV10) used 17 vCPU-minutes.", "Of these, the runs added for the analysis of the band edges (methods run: r²SCAN+rVV10) used 18 vCPU-minutes.", "A calculation may also rest on runs that weren't added for it."]}}